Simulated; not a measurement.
{"formula": "LaScO3", "space_group": "Pnma", "property": "core-level binding energy in X-ray photoemission", "of": {"line": "O 1s"}, "method": {"name": "HSE06 without the valence electrons' spin–orbit coupling, with a core electron taken out of one atom in a supercell of 80 atoms, and the valence electrons relaxed (ΔSCF)", "program": "dft", "known_error": "In our tests without moments, this calculation in HSE06 missed 25 measured lines of B to Ti by 0.45 eV on average, mostly on the low side."}, "notes": ["The hole leaves the supercell charged. The DFT code adds 0.44 eV for its periodic images, with the electrons' permittivity of 4.5 to 4.7 that it gives in r²SCAN.", "Counted from the valence band's top, an energy tells as much of that top as of the atom's charge, and a spectrum that is counted from the Fermi level would lie higher.", "The sites of O are numbered as the structure lists them, and a value without a site is the mean over its atoms.", "The energies are the calculation's own, with no measured line to set their scale. In the supercell, the DFT code's search for a lower state of the electrons was off. Satellites, vibrations and surfaces are left out.", "The remaining notes are on the crystal's structure and ground state.", "The gap in r²SCAN is typically 20 to 30% too narrow, by our tests."], "structure": {"cell": {"a": 5.796, "b": 8.097, "c": 5.678}, "sites": [["La", "4c", 0.0438, 0.25, 0.4891], ["Sc", "4a", 0, 0, 0], ["O", "4c", 0.4679, 0.25, 0.598], ["O", "8d", 0.2042, 0.5522, 0.7043]], "relaxed_in": "r²SCAN", "starting_structure": "a measured one from the Crystallography Open Database"}, "values": {"binding_energy_from_the_valence_band_top_eV": 525.96, "binding_energy_from_the_valence_band_top_by_site_eV": {"O1": 525.96, "O2": 525.96}, "counted_from": "the valence band's top"}, "ground_state": {"method": "r²SCAN", "program": "dft", "energy_above_hull_meV_per_atom": 0, "magnetic_order": "none"}, "notes_on_the_results": {"notes": ["The same calculation in plain r²SCAN gives a mean of 527.35 eV. Part of that difference is the core's own, and alike in all of the element's crystals."]}, "run_times": {"this_property": ["HSE06 single point (20 atoms, 16 k-points): 17 s on 16 vCPUs (AMD EPYC).", "r²SCAN DFPT permittivity and Born charges with their ground state (20 atoms, 36 k-points, further k-points of its own for the field's response): 14 s on 16 vCPUs (AMD EPYC).", "pydefect, image-charge correction: 2 s on 4 vCPUs (AMD EPYC).", "HSE06 ΔSCF core-level binding energy from a ground state and a spin-polarised core-hole run, 2 runs (80 atoms, 4 k-points): 32 to 37 min each on 32 vCPUs (AMD EPYC).", "r²SCAN single point (20 atoms, 16 k-points): 6 s on 4 vCPUs (AMD EPYC).", "r²SCAN ΔSCF core-level binding energy from a ground state and a spin-polarised core-hole run, 2 runs (80 atoms, 4 k-points): 83 s each on 16 vCPUs (AMD EPYC).", "Together these used 38 vCPU-hours."]}}